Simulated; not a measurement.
{"formula": "C15H22O", "space_group": "P2_1", "property": "effective masses", "method": {"name": "r²SCAN+rVV10 without spin–orbit coupling or phonons, as the bare bands' conductivity masses, averaged over each edge's carriers at 300 K", "program": "The DFT code and BoltzTraP2 26.3.1"}, "notes": ["A carrier's mass is the harmonic mean over directions.", "The distance to the next band is the least at one k-point, among the states within 0.1 eV of the edge.", "A density-of-states mass gives the effective density of states at 300 K, and can lie under the conductivity mass where a band isn't parabolic.", "Values are capped at 50 mₑ. A heavier mass is only rough, and the interpolation's noise can make it far too light.", "Coordinates of k are in the reciprocal axes of the conventional cell.", "The remaining notes are on the crystal's structure and ground state.", "In a crystal of molecules, the gap in r²SCAN+rVV10 was typically 35 to 45% narrower than by G₀W₀ in our tests."], "caution": "Some of these results are doubtful; see the notes after them.", "structure": {"cell": {"a": 5.714, "b": 9.363, "c": 11.422, "beta": 96.78}, "sites": [["C", "2a", 0.0187, 0, 0.3812], ["C", "2a", 0.1409, 0.9029, 0.6212], ["C", "2a", 0.1616, 0.0031, 0.9291], ["C", "2a", 0.1787, 0.1246, 0.0088], ["C", "2a", 0.2123, 0.0533, 0.4426], ["C", "2a", 0.2322, 0.8712, 0.7499], ["C", "2a", 0.2508, 0.0026, 0.825], ["C", "2a", 0.286, 0.1521, 0.6471], ["C", "2a", 0.2882, 0.0177, 0.5704], ["C", "2a", 0.3195, 0.2682, 0.8463], ["C", "2a", 0.3393, 0.2431, 0.9794], ["C", "2a", 0.3743, 0.1305, 0.779], ["C", "2a", 0.3671, 0.1552, 0.3858], ["C", "2a", 0.3594, 0.5995, 0.2056], ["C", "2a", 0.4678, 0.3965, 0.8192], ["H", "2a", -0.0276, 0.0285, 0.2894], ["H", "2a", 0.0419, 0.4404, 0.3836], ["H", "2a", 0.0973, 0.4272, 0.5799], ["H", "2a", 0.0688, 0.9098, 0.9562], ["H", "2a", 0.1039, 0.1913, 0.6393], ["H", "2a", 0.1217, 0.7921, 0.7873], ["H", "2a", 0.1339, 0.2939, 0.8172], ["H", "2a", 0.1384, 0.8043, 0.5697], ["H", "2a", 0.2987, 0.3403, 0.026], ["H", "2a", 0.2656, 0.6793, 0.2522], ["H", "2a", 0.2876, 0.6015, 0.1128], ["H", "2a", 0.3118, 0.1628, 0.2913], ["H", "2a", 0.3194, 0.4946, 0.2399], ["H", "2a", 0.3596, 0.2624, 0.4237], ["H", "2a", 0.3926, 0.2359, 0.6132], ["H", "2a", 0.4012, 0.4925, 0.8586], ["H", "2a", 0.4085, 0.8238, 0.7528], ["H", "2a", 0.3478, 0.8833, 0.1449], ["H", "2a", 0.4625, 0.416, 0.7249], ["H", "2a", 0.4718, 0.9799, 0.5754], ["H", "2a", 0.4476, 0.6224, 0.5999], ["H", "2a", 0.5208, 0.2134, 0.0134], ["O", "2a", 0.0696, 0.1289, 0.0954]], "relaxed_in": "r²SCAN+rVV10", "starting_structure": "a measured one from the Crystallography Open Database"}, "values": {"electron_mass_mₑ": 26, "electron_masses_by_direction_mₑ": {"along a": 14, "along b": 35, "normal to the ab plane": "over 50"}, "electron_density_of_states_mass_mₑ": 16, "effective_density_of_conduction_states_at_300_K_per_cm3": 1.7e+21, "conduction_bottom_at": "near k = (0.37, 0, 0.35)", "distance_to_the_next_conduction_band_eV": 0.0, "hole_mass_mₑ": 20, "hole_masses_by_direction_mₑ": {"along b": 7.0, "at 2° from a": "over 50", "at 2° from the normal to the ab plane": "over 50"}, "hole_density_of_states_mass_mₑ": 12, "effective_density_of_valence_states_at_300_K_per_cm3": 1e+21, "valence_top_at": "Γ", "distance_to_the_next_valence_band_eV": 0.0}, "ground_state": {"method": "r²SCAN+rVV10", "program": "dft", "energy_above_hull_meV_per_atom": 111, "magnetic_order": "none"}, "notes_on_the_results": {"notes": ["Electrons, whose edge lies at a point near k = (0.37, 0, 0.35): 14.3 mₑ along a, 34.9 along b and 57 normal to the ab plane, with a harmonic mean of 25.9. Their density-of-states mass, with all bands and valleys, is 16.4 mₑ. At the edge's own wavevector, the next band lies 0.04 eV higher. Among the states within 0.1 eV of the edge, that vertical distance falls to zero.", "Holes, whose edge lies at Γ: 7.01 mₑ along b, 110 at 2° from a and 640 at 2° from the normal to the ab plane, with a harmonic mean of 19.5. Their density-of-states mass, with all bands and valleys, is 12.0 mₑ. At the edge's own wavevector, the next band lies 0.14 eV lower. Among the states within 0.1 eV of the edge, that vertical distance falls to zero.", "HSE06 puts the valence top near k = (0.37, 0, 0.35), so the holes' masses may differ from these.", "The remaining notes are on the crystal's structure and ground state.", "Its volume ends 6% smaller than in the measured structure from which it began. The calculation leaves out thermal and zero-point expansion."], "on_the_method": {"known_error": "We have no test on crystals of molecules or on bands as narrow as its electrons' and holes', whose masses depend strongly on the functional, and whose real carriers often hop as small polarons."}}, "run_times": {"this_property": ["r²SCAN+rVV10 single point with band energies, 5 runs (76 atoms, 16 k-points): from 17 s (bands at 1 k-point) to 2.7 min (bands at 320 k-points) on 16 vCPUs, summing to 7.0 min.", "BoltzTraP2, band interpolation and Boltzmann transport (76 atoms, 6 bands, 169 irreducible k-points): 2 s on 4 vCPUs (AMD EPYC).", "Together these used 1.9 vCPU-hours."]}}